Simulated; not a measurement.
{"reaction": "[Mg(H₂O)₆]²⁺ + H₂PO₄⁻ ⇌ [Mg(H₂PO₄)(H₂O)₅]⁺ + H₂O", "what": "Binding of H₂PO₄⁻, to give Mg(II) with 1 × phosphate, at a net charge of +1", "ligand": {"name": "phosphate", "as_a_neutral_molecule": "H₃PO₄", "SMILES_without_its_movable_protons,_and_with_its_donors_numbered": "[O-:1]P([O-:2])([O-:3])=[O:4]"}, "about": "An equilibrium in water at 25 °C and infinite dilution, of the sort that decides what wet etches, cleans and polishes dissolve and keep in solution. A complex here has one central atom, and is given in its lowest form found, with whatever number of bound waters that has. Ions and ligands are crossed to fill series, so many of these species would really precipitate, polymerise or react further, or form too slowly to be seen, and none of that is considered.", "series": ["Binding of H₂PO₄⁻, to give M(II) with 1 × phosphate, at a net charge of +1", "Binding of L, with a charge of −1, to give Mg(II) with 1 × L, at a net charge of +1", "Binding of H₂PO₄⁻, to give Mg(II) with n × phosphate, at a net charge of +2 − n"], "method": {"solvent": "There are two models of the water, both inside a continuum. The fuller one gives each solute 12 explicit outer waters, beyond any that are bound to its centre. The other has no outer waters. The continuum has no hydrogen bonds, and hydrates small or highly charged ions too weakly, so without outer waters a reaction that neutralises charge is often too favourable by many powers of ten.", "structures": "The learned potential OrbMol-v2, with a cheap continuum and corrections from DFT, searched the number of bound waters, the donors, the protons' places, the shape and the conformation. The lowest forms were then relaxed in B3LYP-D4 by PySCF, in C-PCM water with SMD's radii, with def2-SVP on H to F, def2-TZVP on heavier atoms (less the main groups' f functions), and diffuse functions on N, chalcogens and halogens. They were ranked by their free energy in ωB97M-V, the main method, less 8 kJ/mol for each bound water, which is our estimate of its gain from outer waters. The lowest was given outer waters, as were any close second and any likely form with one or two more bound waters, which may last only among outer ones. The lowest of those was then taken, by that method and the potential's vibrations, or by DFT's own where those were in doubt. It's used in every method. The model with no outer waters uses the form from which that cluster was begun, which needn't be its own lowest. Except under its clusters, a species is described below as it is with no outer waters.", "outer_waters": "The learned potential searched about 250 arrangements of the outer waters on that form, and B3LYP-D4 relaxed the whole of the likeliest cluster in which the solute keeps its protons and ligands. Its vibrations are from one-sided differences of DFT's forces, less the potential's estimate of their anharmonic error. A solute X has the chemical potential of X(H₂O)₁₂, less that of (H₂O)₁₂ at a twelfth of the liquid's concentration. One minimum so stands for the liquid's many arrangements. Bound waters may come off as it relaxes, which leaves more than 12 outer ones, and those further ones are subtracted at water's own chemical potential. The solute's conformation isn't searched again among the waters, so it may keep an inner hydrogen bond that they would really open. A free ligand, or an ion with only water's ligands, usually has the mean of two or three independent searches. Any CCSD(T) value with outer waters is ωB97M-V's, plus what CCSD(T) changes in the reaction without them, in which each proton is for this counted as H₃O⁺ less H₂O. There is none if a species has another form among the waters.", "free_energies": "All methods share the terms for nuclear motion: a rigid rotor with B3LYP-D4's unscaled harmonic vibrations, from differences of its forces, with Grimme's free-rotor entropy for modes under about 100 cm⁻¹. Small imaginary wavenumbers, which waters' nearly free turns often give, count as real. The terms include the spin's multiplicity and the symmetry number, which for a complex and its clusters is that of its donors on the nearest ideal polyhedron, halved if it's chiral and its ligand isn't. A linear complex has the whole molecule's, if that is larger. Other forms, conformers and orbital degeneracy aren't counted. Solutes are at 1 mol/L, and water is the pure liquid.", "energies": "Final energies are single points by PySCF, in the def2-TZVPD basis with density fitting, in SMD's continuum of water at 25 °C, with SMD18's radii for Br and I and at least 2 Å for each metal. Elements past Kr have def2's scalar-relativistic core potentials, and there is no other relativity, no spin–orbit coupling and no counterpoise correction. The second continuum is C-PCM, with 1.2 times the van der Waals radii (1.32 Å for H, and at least 2.4 Å for metals) and no surface tensions. The values in a vacuum are on the same structures. There most ions with two or more negative charges don't bind their last electrons, which only the basis holds in.", "water": "With outer waters, a water molecule's chemical potential is the step from (H₂O)₁₂ to (H₂O)₁₃, by the means of about 16 searches of each. Without them, it's that of one molecule in the continuum, at 55.34 mol/L.", "properties": "Charges, spins and Wiberg's bond orders are of ωB97M-V's orbitals in SMD, in intrinsic atomic orbitals that are built on the free atoms' Hartree–Fock orbitals. The frontier levels are that calculation's too, where the lowest empty one is often a diffuse state, and the dipole is about the centre of mass.", "tests": "Of 464 species that were searched again with twice the starts, 13 came out over 14 kJ/mol lower with outer waters, which is 2.5 powers of ten in a constant, and 13 as much higher. The largest fall was 25 kJ/mol. Of 925 searches of outer waters on ions that had several, 1 ended over 25 kJ/mol above their middle one, or the lower of two. Such a stray is left out, but wouldn't be noticed in a complex with a ligand, which nearly always has only one. In 189 reactions with no outer waters, ωB97M-V/def2-QZVPPD was 2.9 kJ/mol from the main method on average (4.2% of their free energies' mean size). In 189 reactions with no outer waters, ωB97M-V by Psi4 was 0.9 kJ/mol from the main method on average (1.3% of their free energies' mean size).", "runs": "The runs below include those on rival forms, whose warnings needn't apply to the forms that are used."}, "results": [{"model": "with 12 outer waters", "equation": "[Mg(H₂O)₆]²⁺ + H₂PO₄⁻ ⇌ [Mg(H₂PO₄)(H₂O)₅]⁺ + H₂O", "known_error": "Against 553 binding constants that were measured, or follow from measured constants, ωB97M-V's values with 12 outer waters were 2.5 powers of ten off on average (50% of their mean size), with a mean error of +1.8. The other methods' average misses were: PBE0-D3(BJ) 3.3, r²SCAN-D4 2.9, CCSD(T) 2.5 (on 131). Between like-charged cases that differ only in the ion or the ligand, the 2741 changes were off by 67% of their measured mean size, and 92% of the 1754 of a power of ten or more had the right sign. Within one oxidation state, the 2708 changes were off by 67% of their measured mean size, and 92% of the 1736 of a power of ten or more had the right sign. The check of ωB97M-V, whose marks were 2 powers of ten, 50% and 85%, was missed. For the 270 with a ligand that we class, like this one, as binding by one donor, the mean error was +0.3, with a standard deviation of 1.9. For the 137 with this case's charges, the mean error was +1.3, with a standard deviation of 2.0. For the 8 with this ion, the mean error was +4.2, with a standard deviation of 4.9. For the 30 with this ligand, the mean error was −0.5, with a standard deviation of 2.0.", "scatter": "Independent searches of one solute's outer waters scatter by about 6 kJ/mol, which here is a standard deviation of about 1.3 in the value.", "log₁₀ K of binding": {"ωB97M-V": 1.3, "PBE0-D3(BJ)": 2.1, "r²SCAN-D4": 0.9}, "agreement": "The 3 methods agree in sign, and span 1.2, or 92% of ωB97M-V's value. They share the structures and the model of the water, whose errors aren't in that spread."}, {"model": "with no outer waters", "equation": "[Mg(H₂O)₆]²⁺ + H₂PO₄⁻ ⇌ [Mg(H₂PO₄)(H₂O)₅]⁺ + H₂O", "known_error": "Against 553 binding constants that were measured, or follow from measured constants, ωB97M-V's values with no outer waters were 9.3 powers of ten off on average (185% of their mean size), with a mean error of +9.3. The other methods' average misses were: PBE0-D3(BJ) 10.0, r²SCAN-D4 10.1, LC-ωPBE-D3(BJ) 10.4, CCSD(T) 9.1 (on 188). Between like-charged cases that differ only in the ion or the ligand, the 2741 changes were off by 121% of their measured mean size, and 93% of the 1754 of a power of ten or more had the right sign. Within one oxidation state, the 2708 changes were off by 120% of their measured mean size, and 93% of the 1736 of a power of ten or more had the right sign. The check of ωB97M-V, whose marks were 2 powers of ten, 50% and 85%, was missed. For the 270 with a ligand that we class, like this one, as binding by one donor, the mean error was +6.9, with a standard deviation of 5.1. For the 137 with this case's charges, the mean error was +7.7, with a standard deviation of 4.2. For the 8 with this ion, the mean error was +10.5, with a standard deviation of 6.7. For the 30 with this ligand, the mean error was +6.5, with a standard deviation of 3.8.", "log₁₀ K of binding": {"ωB97M-V": 4.0, "PBE0-D3(BJ)": 4.4, "r²SCAN-D4": 4.4, "LC-ωPBE-D3(BJ)": 4.2}, "agreement": "The 4 methods agree in sign, and span 0.4, or 10% of ωB97M-V's value. They share the structures and the model of the water, whose errors aren't in that spread.", "in_another_continuum": {"ωB97M-V in C-PCM": 7.9}}], "free_energy's_parts_kJ_per_mol": {"ωB97M-V energy in a vacuum": -829.3, "ωB97M-V SMD solvation": 776.1, "B3LYP-D4 nuclear motion, with spin and symmetry": 30.2, "total with no outer waters": -23.0, "ωB97M-V change to the model with outer waters": 15.4, "total with 12 outer waters": -7.6}, "species": [{"species": "[Mg(H₂O)₆]²⁺", "spin": "singlet", "coordination_number": 6, "shape": "octahedral", "bonds_to_the_centre": [{"donor": "H₂O", "B3LYP-D4_lengths_Å": [2.085, 2.085, 2.086, 2.086, 2.086, 2.086], "ωB97M-V_bond_orders": [0.09, 0.09, 0.09, 0.09, 0.09, 0.09]}], "ωB97M-V_charges_e": {"Mg": 1.67, "H₂O, on average": 0.06}, "most_positive_proton": {"on": "O", "ωB97M-V_charge_e": 0.436, "B3LYP-D4_bond_length_Å": 0.97}, "ωB97M-V_levels_eV": {"highest filled": -12.231, "lowest empty": 0.372}, "ωB97M-V_dipole_D": 0.16, "ωB97M-V_SMD_solvation_energy_kJ_per_mol": -878.1, "B3LYP-D4_zero_point_energy_kJ_per_mol": 380.1, "B3LYP-D4_symmetric_stretch_of_the_bonds_to_the_centre_cm⁻¹": 332, "symmetry_number": 24, "searched": {"relaxations by the learned potential": 264, "constitutions ranked by DFT": 9, "forms that DFT began to relax": 6}, "other_forms": [{"form": "[Mg(H₂O)₅]²⁺", "spin": "singlet", "shape": "trigonal bipyramidal", "donors": {"H₂O": 5}, "free_energy_above_it_with_no_outer_waters_kJ_per_mol": {"ωB97M-V": 18.7, "PBE0-D3(BJ)": 16.6, "r²SCAN-D4": 20.1, "LC-ωPBE-D3(BJ)": 15.7}}], "its_clusters_with_outer_waters": [{"hydrogen_bonds_given_to_the_outer_waters": 10, "hydrogen_bonds_taken_from_them": 3, "ωB97M-V_charge_on_them_e": 0.54, "B3LYP-D4_bonds_to_the_centre_Å": {"H₂O": [2.044, 2.091, 2.097, 2.108, 2.116, 2.134]}, "ωB97M-V_chemical_potential_less_that_with_no_outer_waters_kJ_per_mol": -10.9}, {"hydrogen_bonds_given_to_the_outer_waters": 11, "hydrogen_bonds_taken_from_them": 4, "ωB97M-V_charge_on_them_e": 0.52, "B3LYP-D4_bonds_to_the_centre_Å": {"H₂O": [2.077, 2.101, 2.101, 2.102, 2.118, 2.119]}, "ωB97M-V_chemical_potential_less_that_with_no_outer_waters_kJ_per_mol": -5.4}, {"hydrogen_bonds_given_to_the_outer_waters": 11, "hydrogen_bonds_taken_from_them": 4, "ωB97M-V_charge_on_them_e": 0.55, "B3LYP-D4_bonds_to_the_centre_Å": {"H₂O": [2.08, 2.086, 2.103, 2.107, 2.119, 2.124]}, "ωB97M-V_chemical_potential_less_that_with_no_outer_waters_kJ_per_mol": -5.2}]}, {"species": "H₂PO₄⁻", "spin": "singlet", "the_ligands'_movable_protons_are_on": {"phosphoryl O": 2}, "most_positive_proton": {"on": "O", "ωB97M-V_charge_e": 0.425, "B3LYP-D4_bond_length_Å": 0.972}, "ωB97M-V_most_negative_donor's_charge_e": -1.15, "ωB97M-V_levels_eV": {"highest filled": -10.237, "lowest empty": 0.925}, "ωB97M-V_dipole_D": 7.3, "ωB97M-V_SMD_solvation_energy_kJ_per_mol": -314.3, "B3LYP-D4_zero_point_energy_kJ_per_mol": 95.9, "symmetry_number": 1, "searched": {"relaxations by the learned potential": 176, "constitutions ranked by DFT": 1, "forms that DFT began to relax": 2}, "its_clusters_with_outer_waters": [{"hydrogen_bonds_given_to_the_outer_waters": 2, "hydrogen_bonds_taken_from_them": 7, "ωB97M-V_charge_on_them_e": -0.21, "ωB97M-V_chemical_potential_less_that_with_no_outer_waters_kJ_per_mol": -25.5}, {"hydrogen_bonds_given_to_the_outer_waters": 2, "hydrogen_bonds_taken_from_them": 8, "ωB97M-V_charge_on_them_e": -0.24, "ωB97M-V_chemical_potential_less_that_with_no_outer_waters_kJ_per_mol": -30.9}, {"hydrogen_bonds_given_to_the_outer_waters": 2, "hydrogen_bonds_taken_from_them": 6, "ωB97M-V_charge_on_them_e": -0.21, "ωB97M-V_chemical_potential_less_that_with_no_outer_waters_kJ_per_mol": -27.9}]}, {"species": "[Mg(H₂PO₄)(H₂O)₅]⁺", "spin": "singlet", "coordination_number": 6, "shape": "octahedral", "opposite_each_other": ["H₂O and H₂O", "H₂O and H₂O", "H₂O and phosphoryl O of H₂PO₄"], "bonds_to_the_centre": [{"donor": "phosphoryl O of H₂PO₄", "B3LYP-D4_lengths_Å": [2.032], "ωB97M-V_bond_orders": [0.11]}, {"donor": "H₂O", "B3LYP-D4_lengths_Å": [2.088, 2.093, 2.096, 2.108, 2.119], "ωB97M-V_bond_orders": [0.09, 0.09, 0.09, 0.09, 0.09]}], "ωB97M-V_charges_e": {"Mg": 1.66, "H₂PO₄": -0.83, "H₂O, on average": 0.03}, "the_ligands'_movable_protons_are_on": {"phosphoryl O": 2}, "most_positive_proton": {"on": "O", "ωB97M-V_charge_e": 0.437, "B3LYP-D4_bond_length_Å": 0.973}, "ωB97M-V_levels_eV": {"highest filled": -10.83, "lowest empty": 0.417}, "ωB97M-V_dipole_D": 19.24, "ωB97M-V_SMD_solvation_energy_kJ_per_mol": -385.6, "B3LYP-D4_zero_point_energy_kJ_per_mol": 423.4, "symmetry_number": 4, "searched": {"relaxations by the learned potential": 440, "constitutions ranked by DFT": 34, "forms that DFT began to relax": 10}, "other_forms": [{"form": "[Mg(H₂PO₄)(H₂O)₄]⁺", "spin": "singlet", "shape": "trigonal bipyramidal", "donors": {"phosphoryl O of H₂PO₄": 1, "H₂O": 4}, "the_ligands'_movable_protons_are_on": {"phosphoryl O": 2}, "free_energy_above_it_with_no_outer_waters_kJ_per_mol": {"ωB97M-V": 13.4, "PBE0-D3(BJ)": 10.4, "r²SCAN-D4": 14.8, "LC-ωPBE-D3(BJ)": 9.7}}], "B3LYP-D4_harmonic_wavenumbers_cm⁻¹": "40 73 80 88 98 110 121 130 132 142 150 166 170 177 201 216 239 252 256 268 280 291 305 312 321 364 375 385 395 416 457 475 480 493 499 502 508 522 644 774 819 868 986 1024 1090 1203 1576 1578 1578 1594 1596 3414 3636 3745 3753 3761 3763 3767 3812 3812 3836 3837 3842", "B3LYP-D4_atoms_Å": "Mg 0.000 0.000 0.000; O 1.889 0.516 -0.544; P 2.499 0.475 -1.920; O 2.711 -1.103 -2.198; O 3.966 1.108 -1.905; O 1.745 1.123 -3.034; O -0.406 1.851 0.889; O 0.253 -1.898 -0.907; O -0.719 0.813 -1.807; O -1.923 -0.643 0.499; O 0.733 -0.638 1.857; H -2.145 -1.588 0.509; H 0.215 -2.687 -0.344; H -1.373 0.305 -2.311; H 0.238 -1.290 2.378; H -0.471 1.925 1.854; H 1.094 -1.965 -1.401; H 1.662 -0.911 1.910; H -2.387 -0.256 1.259; H -1.114 2.410 0.532; H 4.545 0.777 -1.197; H 0.022 1.002 -2.433; H 2.995 -1.321 -3.102", "its_clusters_with_outer_waters": [{"hydrogen_bonds_given_to_the_outer_waters": 9, "hydrogen_bonds_taken_from_them": 5, "ωB97M-V_charge_on_them_e": 0.39, "B3LYP-D4_bonds_to_the_centre_Å": {"phosphoryl O of H₂PO₄": [2.072], "H₂O": [2.078, 2.09, 2.1, 2.117, 2.139]}, "ωB97M-V_chemical_potential_less_that_with_no_outer_waters_kJ_per_mol": -28.9}], "the_first_cluster's_B3LYP-D4_atoms_Å": "Mg 0.000 0.000 0.000; O 1.680 0.927 -0.780; P 1.954 1.213 -2.243; O 2.016 -0.219 -2.937; O 3.372 1.880 -2.431; O 0.930 2.098 -2.910; O -0.623 1.794 0.872; O 0.639 -1.757 -1.039; O -1.146 0.538 -1.675; O -1.678 -0.943 0.782; O 1.082 -0.576 1.727; H -1.743 -1.917 0.946; H 1.308 -2.322 -0.562; H -1.642 -0.152 -2.187; H 0.907 -1.493 2.055; H -0.166 2.016 1.711; H 1.107 -1.425 -1.836; H 2.055 -0.502 1.606; H -2.129 -0.512 1.523; H -0.497 2.562 0.260; H 4.143 1.408 -1.971; H -0.690 1.108 -2.324; H 2.015 -0.241 -3.953; O 0.616 -3.175 2.386; H 0.653 -3.562 3.274; H -0.247 -3.450 1.991; O -0.220 3.752 -0.995; H 0.159 3.221 -1.736; H -1.047 4.118 -1.343; O 3.549 2.364 2.776; H 2.615 2.208 3.051; H 4.075 2.233 3.579; O 1.994 -0.228 -5.536; H 1.486 0.609 -5.708; H 1.444 -0.943 -5.890; O 3.634 0.269 0.962; H 3.703 1.011 1.609; H 2.970 0.581 0.298; O -2.515 -1.400 -2.995; H -2.201 -2.233 -2.571; H -3.462 -1.354 -2.792; O -1.321 -3.518 -1.662; H -0.540 -2.925 -1.505; H -0.991 -4.258 -2.194; O 0.889 1.736 3.215; H 0.915 0.801 2.907; H 0.486 1.720 4.096; O 5.333 0.714 -1.147; H 4.865 0.465 -0.311; H 5.609 -0.125 -1.547; O -1.703 -3.650 1.025; H -1.632 -3.800 0.049; H -2.499 -4.114 1.323; O 2.383 -3.308 0.299; H 2.450 -4.196 -0.084; H 1.844 -3.418 1.117; O 0.721 2.167 -5.609; H -0.220 2.130 -5.840; H 0.745 2.202 -4.618"}], "run_times": ["a search by a learned potential (OrbMol-v2, with a cheap continuum), with single points by B3LYP-D4 in C-PCM water in PySCF, 3 runs (3 to 22 atoms): 18 to 225 s each on 8 vCPUs (AMD EPYC).", "relaxation of the likeliest forms by B3LYP-D4 in C-PCM water, in PySCF, 4 runs (16 to 26 atoms): 117 to 665 s each on 8 vCPUs (AMD EPYC).", "a search by a learned potential (OrbMol-v2, with a cheap continuum), with single points and forces by B3LYP-D4 in C-PCM water in PySCF (22 atoms): 144 s on 8 vCPUs (Intel Xeon).", "relaxation of the likeliest forms by B3LYP-D4 in C-PCM water, in PySCF, 2 runs (3 to 7 atoms): 17 to 50 s each on 4 vCPUs (AMD EPYC).", "vibrations by B3LYP-D4 in C-PCM water, in PySCF, 2 runs (3 to 7 atoms): 5 to 67 s each on 4 vCPUs (AMD EPYC).", "def2-TZVPD single points in PySCF, in four functionals in SMD water, and in ωB97M-V also in C-PCM and a vacuum, 11 runs (3 to 23 atoms): 11 to 946 s each on 4 vCPUs (AMD EPYC).", "vibrations by B3LYP-D4 in C-PCM water, in PySCF, 4 runs (16 to 23 atoms): 158 to 519 s each on 16 vCPUs (AMD EPYC, Intel Xeon).", "a search of outer waters by a learned potential (OrbMol-v2, with a cheap continuum), 7 runs (43 to 59 atoms): 651 to 1,400 s each on 32 vCPUs (AMD EPYC).", "relaxation with outer waters by B3LYP-D4 in C-PCM water, in PySCF, 7 runs (43 to 59 atoms): 320 to 757 s each on 16 vCPUs (AMD EPYC, Intel Xeon).", "vibrations with outer waters by B3LYP-D4 in C-PCM water, in PySCF, 12 runs (43 to 59 atoms): 1,238 to 2,068 s each on 32 vCPUs (AMD EPYC, Intel Xeon).", "def2-TZVPD single points in PySCF, in three functionals in SMD water, 6 runs (43 to 55 atoms): 411 to 1,024 s each on 16 vCPUs (AMD EPYC, Intel Xeon).", "a search by a learned potential (OrbMol-v2, with a cheap continuum), with single points by B3LYP-D4 in C-PCM water in PySCF (26 atoms): 204 s on 16 vCPUs (Intel Xeon).", "a search by a learned potential (OrbMol-v2, with a cheap continuum), with single points and forces by B3LYP-D4 in C-PCM water in PySCF (26 atoms): 659 s on 16 vCPUs (AMD EPYC).", "def2-TZVPD single points in PySCF, in three functionals in SMD water (59 atoms): 758 s on 32 vCPUs (AMD EPYC)."]}